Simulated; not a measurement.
{"formula": "CuZn3InS5", "space_group": "P1", "property": "point defect", "of": {"defect": "Al on Zn's site", "site": ["Zn", "1a", 0.0033, 0.2028, 0.4015]}, "method": {"name": "HSE06 supercell at one k-point, with the atoms held where r²SCAN left them after a search in PBEsol, and corrected for its size", "program": "VASP 6.6.1, with our DFT code for the band gap and the permittivities, and pydefect 0.10.1 for the correction"}, "notes": ["Only the nearest neighbours are listed, so longer bonds may be left out.", "A shallow level's depth isn't the hybrid's own, since the model takes its mass and permittivity from the study in r²SCAN.", "The remaining notes are on the crystal's structure and ground state.", "r²SCAN puts Cu's and Ag's filled d levels too high, so such a compound's gap is typically 0.6 to 1.1 eV too narrow, and can close."], "structure": {"cell": {"a": 6.321, "b": 6.658, "c": 10.172, "alpha": 109.11, "beta": 90.02, "gamma": 89.97}, "sites": [["Cu", "1a", 0, 0, 0], ["Cu", "1a", 0.4993, 0.8712, 0.3973], ["Zn", "1a", 0.0033, 0.2028, 0.4015], ["Zn", "1a", 0.4972, 0.265, 0.2067], ["Zn", "1a", 0.496, 0.4629, 0.5892], ["Zn", "1a", 0.4987, 0.6697, 0.0017], ["Zn", "1a", 0.9903, 0.4022, 0.7944], ["Zn", "1a", 0.9972, 0.7995, 0.598], ["In", "1a", 0.499, 0.0616, 0.7994], ["In", "1a", 0.9978, 0.5984, 0.1997], ["S", "1a", 0.3627, 0.9988, 0.0099], ["S", "1a", 0.3657, 0.4143, 0.7971], ["S", "1a", 0.3674, 0.7907, 0.5868], ["S", "1a", 0.3694, 0.1957, 0.3999], ["S", "1a", 0.3907, 0.6001, 0.2006], ["S", "1a", 0.8624, 0.88, 0.4077], ["S", "1a", 0.8675, 0.2478, 0.1984], ["S", "1a", 0.8677, 0.6714, 0.9895], ["S", "1a", 0.8672, 0.4698, 0.5974], ["S", "1a", 0.8913, 0.0678, 0.8014]], "relaxed_in": "r²SCAN", "starting_structure": "a calculated one from the Materials Project"}, "values": {"host_band_gap_eV": 2.18, "stable_charges": [1, 0], "transition_levels": [{"charges": "+1/0", "above_valence_band_eV": 2.14, "below_conduction_band_eV": 0.03, "kind": "shallow donor"}]}, "ground_state": {"method": "r²SCAN", "program": "our DFT code", "energy_above_hull_meV_per_atom": 11, "magnetic_order": "none"}, "notes_on_the_results": {"notes": ["Charges from +1 to −1 were calculated, in a supercell of 80 atoms whose images lie 12.0 Å apart. There, at one mean-value k-point, away from Γ, VASP relaxed 13 defect structures with PBEsol, and then, with r²SCAN, the best at each charge that the defect held. A relaxation stops, often at its first step in the second functional, once it is predicted to gain under 4 meV more in the first or 8 meV in the second, and that gain is counted. One that runs out of steps may have up to 50 meV left. The size correction (after Kumagai and Oba) uses a static permittivity of 8.9 to 9.6 by axis. Of three sites it is on the one that is lowest at a charge of +1, by 0.09 and 0.19 eV in PBEsol. Its other charges were started only there, and on another site its levels may differ. Of the six sites that Zn has, only three were calculated.", "VASP then ran HSE06 on three of the defect's structures and on the perfect cell, with the atoms held. Those are the states that were stable in r²SCAN or might become so, and the hybrid hasn't tested any other charge. The valence-band top is the perfect cell's highest level, moved by r²SCAN's step from its k-point to the true top, and the gap of 2.2 eV is HSE06's by our DFT code.", "As the Fermi level rises through the gap, the defect's charge goes from +1 to 0. (+1/0) is shallow: no deeper state of its electron was found, and a hydrogen-like model with a calculated band mass of 0.2 free-electron masses binds it by roughly 0.032 eV. No negative state was found to be stable in the gap (though the crossing (+1/−1) lies only 0.22 eV inside the conduction band).", "Counting from the valence-band top, the study from r²SCAN's energies, in the same gap, has (+1/0) shallow, about 0.032 eV from the conduction-band bottom by a hydrogen-like model.", "At a charge of +1, it has 4 S at 2.27 Å, where Zn had 4 S at 2.31 to 2.36 Å."], "on_the_method": {"known_error": "Twenty donors' levels were 0.13 eV from measured ones on average, but the eight deeper than 0.1 eV were 0.3 off and the worst 1.2."}}, "run_times": {"this_property": ["Our DFT code, r²SCAN single point (20 atoms, 24 k-points): 15 s on 4 vCPUs (AMD EPYC 9R45).", "Our DFT code, HSE06 single point (20 atoms, 36 k-points): 3.3 min on 32 vCPUs (AMD EPYC).", "Our DFT code, r²SCAN single point with band energies (20 atoms, 75 k-points, bands at 4 k-points): 21 s on 16 vCPUs (AMD EPYC).", "Our DFT code, r²SCAN DFPT Γ-point phonons, permittivity and Born charges with their ground state (20 atoms, 60 k-points, further k-points of its own for the field's response): 7.4 min on 16 vCPUs (AMD EPYC).", "pydefect, finite-size charge corrections, 18 runs: 1 to 3 s each on 4 vCPUs, summing to 39 s.", "Its runs, timed or not, include those on the perfect crystal, and the semilocal search for the defect's structures."]}}